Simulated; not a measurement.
{"formula": "Bi12Ge0.333Sn0.667O20", "space_group": "I23", "property": "random alloy", "of": {"alloy": "Bi12Ge1-xSnxO20", "x": 0.667}, "method": {"name": "r²SCAN on a special quasirandom cell of 99 atoms, at 0 K and without the entropy of mixing; the gap is HSE06's without spin–orbit coupling, from that cell's highest filled level to its lowest empty one", "program": "The DFT code, and icet 4.0 for the arrangement", "known_error": "In our tests on 150 semiconductors to which it gave 1 to 4 eV, HSE06 missed the measured gap by 0.3 eV on average, and was up to about 1 eV too narrow in ionic ones."}, "notes": ["The gap is that of one small arrangement, whose outermost levels may lie on a few atoms, so it can differ in a larger cell.", "In our tests two codes' mixing energies differed by up to 1.3 meV per atom, which here would be 0.19 eV in the interaction parameter.", "Neither end member was found to have moments, and the cell was calculated without spin.", "Spin–orbit coupling is left out, which may narrow the gap.", "The cell holds a single Ge atom, so it shows an isolated impurity and no clusters.", "The distances are means over each shared site's 4 nearest atoms."], "values": {"band_gap_eV": 3.55, "mixing_energy_meV_per_atom": 0.2, "interaction_parameter_eV_per_shared_site": 0.022, "formation_energy_eV_per_atom": -1.338, "density_g_per_cm3": 9.08, "volume_Å3_per_atom": 16.25, "volume_above_vegards_law_percent": 0.0, "mean_nearest_neighbour_distances_Å": {"Ge–O": 1.77, "Sn–O": 1.96}}, "structure": {"cell": {"a": 10.235}, "sites": [["Bi", "24f", 0.0156, 0.1765, 0.6806], [{"Ge": 0.333, "Sn": 0.667}, "2a", 0, 0, 0], ["O", "8c", 0.1072, 0.1072, 0.1072], ["O", "8c", 0.3094, 0.3094, 0.3094], ["O", "24f", 0.0124, 0.3661, 0.2533]], "relaxed_in": "r²SCAN", "starting_structure": "one between the relaxed Bi12GeO20 and Bi12SnO20, both begun in the structure of Bi12GeO20, which is a measured one from the Crystallography Open Database"}, "ground_state": {"method": "r²SCAN", "program": "dft", "energy_above_hull_meV_per_atom": 11}, "notes_on_the_results": {"notes": ["Among measured and predicted phases the hull is of Bi2O3 (P2_1/c), Bi12GeO20 (I23) and Bi2Sn2O7 (Cc), and lies 11 meV per atom below the end members in this structure, from which the mixing energy is taken.", "The structure is the supercell's average, in Bi12GeO20's symmetry, and the atoms lie up to 0.13 Å from its sites. A learned potential took the relaxation's first steps, and DFT finished it.", "The formation energy is relative to rhombohedral Bi, diamond Ge, grey Sn and O₂ molecules."]}, "run_times": {"this_property": ["r²SCAN single point (33 atoms, 3×3×3 k-mesh, spin-polarised): 26 s on 16 vCPUs (Intel Xeon).", "r²SCAN single point (33 atoms, 3×3×3 k-mesh): 17 s on 4 vCPUs (Intel Xeon 6975P-C).", "r²SCAN relaxation (33 atoms, 3×3×3 k-mesh, 6 steps): 11 s on 16 vCPUs (AMD EPYC).", "r²SCAN relaxation (33 atoms, 5×5×5 k-mesh, 2 steps): 3 s on one H100 GPU.", "r²SCAN single point with band energies, 2 runs (33 atoms, 3×3×3 k-mesh): 17 s (bands at 37 k-points) and 29 s (bands at 25 k-points) on 16 vCPUs.", "r²SCAN+SOC single point with band energies (33 atoms, 3×3×3 k-mesh, bands at 10 k-points): 52 s on 16 vCPUs (Intel Xeon).", "The learned potential PET-MAD, first guess at the structure, which DFT may not use (33 atoms): 11 s on 4 vCPUs (AMD EPYC).", "r²SCAN single point, 2 runs (33 atoms, 3×3×3 k-mesh, spin-polarised): 37 to 39 s each on 4 vCPUs (AMD EPYC).", "r²SCAN single point (99 atoms, 36 k-points): 3.0 min on 16 vCPUs (AMD EPYC).", "r²SCAN relaxation, 5 runs: from 12 s (33 atoms, 3×3×3 k-mesh, 6 steps) to 76 s (99 atoms, 9 k-points, 4 steps) on 16 vCPUs (AMD EPYC), summing to 2.2 min.", "r²SCAN single point with band energies, 5 runs: from 16 s (33 atoms, 3×3×3 k-mesh, bands at 25 k-points) to 5.7 min (99 atoms, 9 k-points, bands at 53 k-points) on 16 vCPUs (AMD EPYC), summing to 12 min.", "The learned potential PET-MAD, relaxations of the shaken end members, with the choice of their supercell (99 atoms): 74 s on 4 vCPUs (AMD EPYC).", "icet and the learned potential PET-MAD, search for a special quasirandom structure, and its relaxation to start DFT from (99 atoms): 57 s on 4 vCPUs (AMD EPYC).", "HSE06 single point with band energies (99 atoms, 4 k-points, bands at 2 k-points): 3.1 min on 32 vCPUs (AMD EPYC).", "Together these used 7.1 vCPU-hours and 3 s of an H100.", "Of these, the runs added for a random alloy's supercell (methods run: r²SCAN, a learned potential, HSE06) used 6.8 vCPU-hours and 3 s of an H100.", "A calculation may also rest on runs that weren't added for it.", "Its runs, timed or not, include those on its pure end members."]}}